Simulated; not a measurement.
{"formula": "K4LiRh3O8", "space_group": "R-3m", "property": "magnetic ground state among collinear orders", "method": {"name": "r²SCAN", "program": "dft", "known_error": "On insulators without a U in our tests, it told rightly whether a magnet has a net moment or is an antiferromagnet in 124 of 135, missed measured ordered moments by 0.4 μB on average, and gave an order to 9 of 22 that really have none. Its competing phases and elements may have used any of our builds. Put on one zero, their energies agreed within 0.13 meV per atom in nine of ten, but about one magnetic run in fifty ended in another state."}, "notes": ["The moments are spins alone, and a site's is that within a sphere whose radius is about 0.4 of its atom's shortest bond. That holds only a third to three quarters of a 4d or 5d ion's spin.", "A label such as O2 counts that element's sites, in the structure's order."], "caution": "Some of these results are doubtful; see the notes after them.", "values": {"magnetic_order": "antiferromagnetic", "kind_of_order_is_decided_in_this_method": true, "net_moment_μB_per_formula_unit": 0.0, "site_moments_μB": {"Rh": [0.35, -0.35, 0.0], "O2": [0.09, -0.09, 0.0]}, "list_of_orders": [{"order": "the ground state's order (spins opposed in all of the Rh–Rh pairs at 3.16 Å and none at 6.06 Å)", "energy_meV_per_magnetic_atom": -15.7}, {"order": "spins opposed in 2/3 of the Rh–Rh pairs at 3.16 Å and 2/3 at 6.06 Å", "energy_meV_per_magnetic_atom": -10.3}, {"order": "spins opposed in 2/3 of the Rh–Rh pairs at 3.16 Å and 1/3 at 6.06 Å", "energy_meV_per_magnetic_atom": -9.4}, {"order": "spins opposed in 1/3 of the Rh–Rh pairs at 3.16 Å and 1/3 at 6.06 Å", "energy_meV_per_magnetic_atom": -8.5}, {"order": "parallel spins (0.3 μB on Rh)", "energy_meV_per_magnetic_atom": 0}]}, "structure": {"cell": {"a": 6.313, "c": 17.36}, "sites": [["K", "3a", 0, 0, 0], ["K", "9e", 0.5, 0, 0], ["Li", "3b", 0, 0, 0.5], ["Rh", "9d", 0.5, 0, 0.5], ["O", "6c", 0, 0, 0.2248], ["O", "18h", 0.1556, 0.8444, 0.1094]], "relaxed_in": "r²SCAN", "starting_structure": "a calculated one from the Alexandria database"}, "ground_state": {"method": "r²SCAN", "program": "dft", "energy_above_hull_meV_per_atom": 0}, "notes_on_the_results": {"notes": ["By their coarse meshes of k-points, the list's energies can be several meV off.", "Spins are opposed in all of the Rh–Rh pairs at 3.16 Å. The spins form alternating (110) layers, 3.2 Å apart.", "This is the lowest state found from seven collinear starts. The list's distances and energies, per magnetic atom, are from rougher runs with fewer k-points, on the structure relaxed from parallel spins. With the two compared states relaxed and with the full k-points, this state lies 22 meV per magnetic atom below parallel spins. The list leaves out further states, from −0.4 up. The atoms that count as magnetic here are 2/3 of the Rh.", "In its magnetic order, a distortion strains the crystal by up to 0.2% and shifts atoms by up to 0.02 Å, which is averaged out in the structure that is given. Before that averaging, 1/3 of Rh has 6 O (4 at 2.04 and 2 at 2.08 Å) and 2/3 has 6 O (2 at 2.01, 2 at 2.03 and 2 at 2.08 Å).", "Without a U, the gap in r²SCAN of a compound with moments on an open d shell can be several times too narrow.", "The ground state leaves out spin–orbit coupling, which is strong on Rh, and can change or remove the moments, and with them the order and any gap."]}}